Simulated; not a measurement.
{"fragment": "SiCl4", "formula": "SiCl4", "covered_by": "Si*, 12 in the cell, or 8.9 a nm²", "face": "Mo₃Si(110)", "about": "Part of a network of reactions for the thermal atomic layer deposition of Mo3Si on itself. The slab was cut from the crystal at rev-vdW-DF2's lattice (a = 4.891 Å), and is 6.7 Å thick, with its lowest 44% of atoms held and Si outermost. In rev-vdW-DF2 it had the lowest surface energy of 15 endings of 5 low-index faces that aren't polar, each in its smallest cell, at chemical potentials midway between those of the film's equilibria with its two neighbouring solids. In rev-vdW-DF2's tests of this slab with Cl, CO and an adatom, a finer k-mesh than the energies' moved an energy of adsorption by up to 0.008 eV (0.5%), a wider cell (where the site was the same) by 0.005 eV (0.3%), and more held layers by 0.05 eV (3.1%), where the percentages are of those energies' mean size.", "method": "Plane-wave PAW DFT in our DFT code. rev-vdW-DF2 made the structures and vibrations, from starts that learned potentials proposed, and r²SCAN+rVV10, optB88-vdW and RPBE are single points on those structures. optB88-vdW is close kin to rev-vdW-DF2, so their agreement shows little. RPBE has no dispersion, so it binds large fragments too weakly, to the slab and to each other. A star marks what is adsorbed. Energies are electronic, with no zero-point energy unless they say so. PET-MAD ran with D3 dispersion. The slab is Mo48Si24, with its lowest 32 atoms held, in a cell of 1.35 nm² by 27.5 Å, with a dipole correction. Its k-mesh is 2×2 shifted for structures and 3×3 shifted for energies, which are extrapolated from a Gaussian smearing of 0.2 eV. Each energy had a search for lower electronic states. rev-vdW-DF2's also tested for a magnet, and the other methods have spin only where it found one. In a bond or a structure the slab's atoms are marked (s) and the layer's (l), and z is from the slab's highest atom under the layer alone. Atoms count as bonded within 1.22 times the sum of their covalent radii plus 0.1 Å, and hollows of different stacking aren't told apart. Wavenumbers are with the slab held still, so by the reduced mass the stretch of a bond to one of its atoms is too low, by up to about half where that atom is much the lighter. The layer is held still too, so the stretch of a heavy atom's bond to one of its light atoms can be several times too low. The layer serves as the surface. Its atoms stay near their places in the lowest arrangement found in which all touch the slab, and none of the slab's moves by over about 1.8 Å. Each energy is taken against that layer alone. Whatever the equation names is added to the whole layer. Whether such a layer would form, or last at a process's temperature, isn't tested here.", "the_layer_alone_in_rev-vdW-DF2": {"copies_by_their_bonds": {"Si to 3 Mo and 2 Si": 6, "Si to 2 Mo and 2 Si": 4, "Si to 3 Mo and 1 Si": 2}, "contacts_of_bonding_length_between_copies": {"Si–Si": 9}}, "known_errors": ["Against 9 binding energies of H, O and small molecules on Ru, Rh and Ir, derived from measurements, the mean absolute error was 0.33 eV (29% of the mean size) in rev-vdW-DF2, 0.49 (43%) in r²SCAN+rVV10, 0.33 (29%) in optB88-vdW and 0.29 (25%) in RPBE. In rev-vdW-DF2, all of them were too strong. RPBE's error is mostly that of NH₃ and two alkanes, which it binds too weakly or not at all. In rev-vdW-DF2, 7 differences between them of over 0.2 eV (0.61 on average) were 25% off, and 100% had the right sign. So rev-vdW-DF2 missed our pass mark (0.2 eV and 25%, with differences under 50% off and 85% right in sign). Trends between faces are barely tested. No measured case had a halogen, a precursor or a large ligand, or was on Mo or a compound.", "That check is of clean faces. Among spectators only two values were checked, water's binding among O on Ru and CO's barrier to burning among O on Rh (with 0.44 of a layer, against the measured 0.5), and the mean absolute error was 0.18 eV (20% of the mean size) in rev-vdW-DF2, 0.33 (37%) in r²SCAN+rVV10, 0.18 (21%) in optB88-vdW and 0.27 (30%) in RPBE. These are too few for a pass.", "A lower arrangement may exist. A fragment that is no step's reactant has seldom had such a start.", "Of 161 random states and tops on covered faces, a search twice as long from another seed found one lower by over 0.1 eV for 29 (18%), by 1.12 eV at most, and only a higher one for 25. It found one for 1 of the 2 that had none.", "In 14 random cases with no spin in the narrower cells, VASP's r²SCAN+rVV10 gave the saddles' heights over their two ends within 0.008 eV of this program's on average (1.0% of their mean size), and 0.04 eV at worst."], "search": "The learned potential PET-MAD relaxed 112 starts, and then 96 changes to the lowest. The starts brought the free molecule down onto the layer, so a lower form may lie behind a barrier. Another learned potential relaxed the lowest again, with more starts. DFT relaxed 5 of the proposed structures.", "reaction": "SiCl4(g) → SiCl4*", "its_energy_eV": {"covered": {"rev-vdW-DF2": -0.49, "r²SCAN+rVV10": -0.49, "optB88-vdW": -0.61, "RPBE": 0.25, "range": "0.86 eV, 187% of their mean size (0.12 eV without RPBE)", "signs": "differ, but only by RPBE's"}, "clean": {"rev-vdW-DF2": -0.43, "r²SCAN+rVV10": -0.47, "optB88-vdW": -0.54, "RPBE": 0.3}}, "rise_from_the_clean_face_eV": {"rev-vdW-DF2": -0.05, "r²SCAN+rVV10": -0.02, "optB88-vdW": -0.08, "RPBE": -0.05, "range": "0.06 eV, of values near zero (0.06 eV without RPBE)", "signs": "too near zero to tell"}, "in_rev-vdW-DF2": {"bonded": "no bond to the slab", "bonded_on_the_clean_face": "no bond to the slab", "bonds_to_the_slab_Å": "none, and the nearest contact is 3.80 Å", "own_bonds_Å": {"Cl1–Si2": 2.04, "Si2–Cl3": 2.04, "Si2–Cl4": 2.03, "Si2–Cl5": 2.04}, "bader_charge_e": -0.05, "bader_charges_e": {"Cl1": -0.74, "Si2": 2.86, "Cl3": -0.72, "Cl4": -0.71, "Cl5": -0.74}, "work_function_eV": {"the_layer_alone": 4.97, "with_it": 4.91}, "wavenumbers_cm-1": "12 13 19 27 32 37 139 139 205 206 208 394 577 579 593", "structure_Å": "Cl1 0.00 0.00 3.49; Si2 -1.78 0.25 4.46; Cl3 -2.77 -1.53 4.51; Cl4 -1.43 0.88 6.36; Cl5 -2.91 1.63 3.48"}, "run_times": ["a search for a fragment's layers with the learned potential PET-MAD (104 atoms): 2,033 s on 16 vCPUs (AMD EPYC).", "anneals by molecular dynamics, and relaxations with a learned potential, and not DFT (84 atoms): 94 s on one shared H100.", "relaxations with a learned potential, and not DFT, 2 runs (84 to 89 atoms): 1 to 20 s each on one shared H100.", "rev-vdW-DF2 relaxation of a slab in our DFT code, 9 runs (84 to 89 atoms): 54 to 439 s each on 16 vCPUs (AMD EPYC, Intel Xeon).", "rev-vdW-DF2 single point on a slab in our DFT code, with a search for lower electronic states, 4 runs (84 to 89 atoms): 39 to 790 s each on 16 vCPUs (AMD EPYC, Intel Xeon).", "a search for a fragment's poses with the learned potential PET-MAD (89 atoms): 530 s on 16 vCPUs (AMD EPYC).", "r²SCAN+rVV10 single point on a slab in our DFT code, with a search for lower electronic states, 2 runs (84 to 89 atoms): 176 to 598 s each on 16 vCPUs (AMD EPYC, Intel Xeon).", "optB88-vdW single point on a slab in our DFT code, with a search for lower electronic states, 2 runs (84 to 89 atoms): 51 to 55 s each on 16 vCPUs (AMD EPYC).", "RPBE single point on a slab in our DFT code, with a search for lower electronic states, 2 runs (84 to 89 atoms): 39 to 45 s each on 16 vCPUs (AMD EPYC).", "rev-vdW-DF2 force constants of an adsorbate by finite differences in our DFT code (89 atoms): 507 s on 16 vCPUs (AMD EPYC)."]}